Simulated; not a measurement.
{"formula": "SrCaRh2Zn", "space_group": "Imm2", "property": "electric field gradients and quadrupole couplings", "method": {"name": "r²SCAN", "program": "dft", "known_error": "In our tests on 74 crystals, 83 quadrupole couplings of various elements lay typically 10% from the measured ones, and within 25% four times in five, though small ones can be far off."}, "notes": ["The gradients are for atoms at rest. Vzz is the tensor's principal value of largest size. A coupling is the size of eQVzz/h, for the isotope's tabulated quadrupole moment Q (Stone, IAEA, INDC(NDS)-0833, 2021)."], "caution": "Some of these results are doubtful; see the notes after them.", "values": {"sites": {"Sr": {"Vzz_1e21_V_per_m2": -6.38, "asymmetry": 0.29, "isotope": "87Sr", "quadrupole_coupling_size_MHz": 47.1, "highest_NQR_line_MHz": 7.79}, "Ca": {"Vzz_1e21_V_per_m2": -2.85, "asymmetry": 0.76, "isotope": "43Ca", "quadrupole_coupling_size_MHz": 2.81, "highest_NQR_line_MHz": 0.565}, "Rh": {"Vzz_1e21_V_per_m2": -9.1, "asymmetry": 0.38}, "Zn": {"Vzz_1e21_V_per_m2": 8.94, "asymmetry": 0.51, "Vzz_axis": "along c", "isotope": "67Zn", "quadrupole_coupling_size_MHz": 26.4, "highest_NQR_line_MHz": 7.56}}}, "structure": {"cell": {"a": 4.12, "b": 5.752, "c": 8.957}, "sites": [["Sr", "2a", 0, 0, 0], ["Ca", "2a", 0, 0, 0.4027], ["Rh", "4d", 0, 0.2611, 0.7039], ["Zn", "2b", 0, 0.5, 0.1989]], "relaxed_in": "r²SCAN", "starting_structure": "a calculated one from the Open Quantum Materials Database"}, "ground_state": {"method": "r²SCAN", "program": "dft", "energy_above_hull_meV_per_atom": 30, "magnetic_order": "none"}, "notes_on_the_results": {"notes": ["At Sr, Ca and Rh, a coarser mesh of k-points may change the gradient by up to a quarter, or by 0.04 × 10²¹ V/m² where it is small."]}, "run_times": {"this_property": ["r²SCAN single point with electric field gradients (5 atoms, 3,645 k-points): 24 s on 16 vCPUs (AMD EPYC).", "r²SCAN single point with electric field gradients (5 atoms, 1,728 k-points): 37 s on 4 vCPUs (AMD EPYC).", "Together these used 8.9 vCPU-minutes."]}}